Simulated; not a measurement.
{"formula": "Sr3PdBi3", "space_group": "C2/m", "property": "orbital make-up of the electronic states", "method": {"name": "r²SCAN+rVV10, with Löwdin's projections of the states", "program": "our DFT code", "known_error": "In our tests on 61 crystals, our DFT code and VASP agreed within 0.05 eV on a centre and 1 point on a share nine times in ten, but another choice of orbitals often changes a share by 10 to 60% of itself, and typically moves a centre by 0.1 eV, or by 0.3 for an early metal's d and 0.7 for a metal's p."}, "notes": ["Our DFT code projects the states on free atoms' orbitals, made orthogonal by Löwdin's method, and our own script averages over energy, so counts and shares are approximate.", "A shell's centre is the mean energy of the middle 80% of its filled states, over all its element's atoms, and its marks are the means around their 10% and 90% points. Its count includes its share of the bonds, so a formally empty shell has one too.", "Energies are from the Fermi level, and states are counted down to −12 eV, or −17 for Bi 6s and Bi 6p. A shell may have gaps between its marks, so its centre is a mean and needn't be a level. Weight in a distant band can pull a mark far out, and the centre too.", "Densities of states are of both spins, and are converged to about 5%, except beside narrow peaks and in dips. Those at the Fermi level are averaged over about 0.1 eV, so beside a steep edge they take in its tail.", "The rest of the states lies in shells that aren't named, such as most elements' outer s, or in no orbital, as between the atoms. Most metals' empty p shells aren't projected on, so their neighbours' counts and shares take in part of that weight.", "The empty d shell of Sr is projected on for the shares, and not for the counts.", "The d shell of Sr is wide enough to take in part of the neighbours' states, so its weight at the Fermi level can be too high.", "These states are calculated without spin–orbit coupling, which would split Bi 6p."], "values": {"filled_shells": {"Pd 4d": {"electrons_per_atom": 9.5, "centre_eV": -2.74, "lower_mark_eV": -3.7, "upper_mark_eV": -1.4}, "Bi 6s": {"electrons_per_atom": 1.8, "centre_eV": -10.82, "lower_mark_eV": -11.5, "upper_mark_eV": -8.4}, "Bi 6p": {"electrons_per_atom": 4.2, "centre_eV": -2.25, "lower_mark_eV": -3.9, "upper_mark_eV": -0.6}}, "states_at_the_fermi_level_per_eV_per_atom": 0.43, "mean_states_per_eV_per_atom_in_ranges_from_the_fermi_level": {"−1.5 to 0 eV": 0.56, "−0.3 to 0 eV": 0.41, "0 to 0.3 eV": 0.4, "0 to 1.5 eV": 0.37}, "shares_at_the_fermi_level_percent": {"Bi 6p": 53, "Sr 4d": 28, "Pd 4d": 10, "Bi 6s": 3, "the rest": 6}, "states_at_the_fermi_level_per_eV_per_atom_of_its_element": {"Sr 4d": 0.28, "Pd 4d": 0.3, "Bi 6s": 0.029, "Bi 6p": 0.52}}, "structure": {"cell": {"a": 12.253, "b": 4.742, "c": 16.05, "beta": 105.85}, "sites": [["Sr", "4i", 0.0433, 0, 0.392], ["Sr", "4i", 0.0701, 0, 0.915], ["Sr", "4i", 0.2581, 0, 0.2367], ["Pd", "4i", 0.2611, 0, 0.607], ["Bi", "4i", 0.3425, 0, 0.9185], ["Bi", "4i", 0.3501, 0, 0.4551], ["Bi", "4i", 0.4486, 0, 0.7572]], "relaxed_in": "r²SCAN+rVV10", "starting_structure": "a calculated one from the Alexandria database"}, "ground_state": {"method": "r²SCAN+rVV10", "program": "our DFT code", "energy_above_hull_meV_per_atom": 60, "magnetic_order": "none"}, "notes_on_the_results": {"notes": ["Within 1.5 eV of the Fermi level the density of states, per eV and atom and averaged over about 0.1 eV, is highest (0.83) at the lower end of that range. Within 1.5 eV of the Fermi level it is lowest (0.23) at +1.15 eV."]}, "run_times": {"this_property": ["Our DFT code, r²SCAN+rVV10 single point with density of states, 2 runs (14 atoms, 8×8×8 k-mesh, 15×15×15 k-mesh for the density of states): 6.0 to 7.4 min each on 16 vCPUs (Intel Xeon).", "Of these, the runs added for the analysis of the shells (methods run: r²SCAN+rVV10) used 2.0 vCPU-hours.", "Of these, the runs added for the analysis of the Fermi level (methods run: r²SCAN+rVV10) used 97 vCPU-minutes.", "A calculation may also rest on runs that weren't added for it."]}}